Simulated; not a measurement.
{"step": "CH2CHCH2O* → CH2CHCH2* + O*", "face": "Ni(111)", "about": "Part of a network of reactions for the thermal atomic layer deposition of Ni on itself. The slab was cut from the crystal at rev-vdW-DF2's lattice (a = 3.497 Å), and is 6.1 Å thick, with its lowest 50% of atoms held. It's a magnet in rev-vdW-DF2, with up to 0.7 μB on an atom, and the learned potentials that proposed its structures take no spin. In rev-vdW-DF2's tests of this slab with Cl, CO and an adatom, a finer k-mesh than the energies' moved an energy of adsorption by up to 0.01 eV (0.8%), a wider cell (where the site was the same) by 0.007 eV (0.4%), and more held layers by 0.01 eV (0.6%), where the percentages are of those energies' mean size. r²SCAN+rVV10 makes the clean slab a stronger magnet than rev-vdW-DF2 does (0.81 μB an atom against 0.65), and can stand apart on it: counted from CH₄ and H₂, it puts a C atom 0.48 eV higher, against at most 0.13 on the pure metals without spin.", "method": "Plane-wave PAW DFT in our DFT code. rev-vdW-DF2 made the structures and vibrations, from starts that learned potentials proposed, and r²SCAN+rVV10, optB88-vdW and RPBE are single points on those structures. optB88-vdW is close kin to rev-vdW-DF2, so their agreement shows little, and RPBE has no dispersion, so it binds large fragments too weakly. A star marks what is adsorbed. Each fragment is alone in its cell on a clean face, where a film that grows is crowded and rough. Energies are electronic, with no zero-point energy unless they say so. The slab is Ni64, with its lowest 32 atoms held, in a cell of 0.85 nm² by 22.5 Å, with a dipole correction. Its k-mesh is 2×2 shifted for structures and 3×3 shifted for energies, which are extrapolated from a Gaussian smearing of 0.2 eV. Each energy had a search for lower electronic states. rev-vdW-DF2's also tested for a magnet, and the other methods have spin only where it found one. Wavenumbers are with the slab held still, so by the reduced mass the stretch of a bond to one of its atoms is too low, by up to about half where that atom is much the lighter. Reactants and products are each at their lowest found, and apart, from runs that aren't among those timed here. Atoms count as bonded within 1.22 times the sum of their covalent radii plus 0.1 Å, and hollows of different stacking aren't told apart.", "search": "The learned potential PET-MAD began 18 scans and 40 guesses with the bonds half made, and refined the lowest, which it also tried at 24 other places. Another learned potential climbed from 32 copies of the lowest tops. DFT tried 3 of the lowest paths, and a lower one may exist. Moves between sites and conformers are taken to be faster than the step. One calculator jumped between all these structures, which is the likely cause of any warning on its trajectory's energy.", "known_errors": ["Against 15 barriers of small molecules on Ru, Rh, Ir and NiAl, derived from measurements (three are those of functionals that match molecular beams, one of them RPBE), the mean absolute error was 0.41 eV (46% of the mean size) in rev-vdW-DF2, 0.50 (55%) in r²SCAN+rVV10, 0.35 (39%) in optB88-vdW and 0.16 (18%) in RPBE. On average rev-vdW-DF2 put the 7 from the gas 0.56 eV (77%) too low, the 5 splittings on the surface 0.29 eV (31%) too low and the 3 recombinations 0.28 eV (22%) too high. In rev-vdW-DF2, 29 differences between them of over 0.2 eV (0.87 on average) were 58% off, and 86% had the right sign. So rev-vdW-DF2 missed our pass mark (0.2 eV and 25%, with differences under 50% off and 85% right in sign). RPBE met it. Trends between faces are barely tested. No measured case had a halogen, a precursor or a large ligand, or was on Mo or a silicide.", "A random 162 steps were searched again on PET-MAD alone, about three times as hard and from another seed. In rev-vdW-DF2 its top was over 0.1 eV lower (about 14% of a typical barrier) in 24, and that much higher in 11. Only 10 of the lower ones were converged saddles that lead to the products, and those were at most 0.5 eV lower.", "As a test of the program alone, VASP made r²SCAN+rVV10 single points on the same structures for 1099 steps of smaller fragments without spin. Its barriers differed from our DFT code's by a mean 0.004 eV (0.6% of their mean size), and by at most 0.03."], "outcome": "The top is a saddle that was converged on DFT's forces, with a negative curvature along its mode. DFT relaxations from its two sides gave the structures before and after it. Those could stop at 0.05 eV/Å, so either may be a shelf and no true minimum.", "top_above_the_reactants_eV": {"rev-vdW-DF2": 0.48, "r²SCAN+rVV10": 0.66, "optB88-vdW": 0.47, "RPBE": 0.5, "range": "0.19 eV, 36% of their mean size (0.19 eV without RPBE)"}, "reaction_energy_eV": {"rev-vdW-DF2": -0.69, "r²SCAN+rVV10": -0.59, "optB88-vdW": -0.6, "RPBE": -0.55, "range": "0.14 eV, 23% of their mean size (0.10 eV without RPBE)", "signs": "agree"}, "rates": {"about": "By transition-state theory, at kT/h over the highest in free energy of the top and the two sides, with no tunnelling, diffusion or count of equivalent paths. Where two fragments meet, a constant is per site, and is to be multiplied by both coverages. The adsorbate's atoms vibrate harmonically on a rigid slab, with imaginary modes and those under 50 cm⁻¹ raised to that, which understates the entropy of what is loosely bound.", "°C": [200, 300, 400], "forward": {"rev-vdW-DF2_zero_point_change_to_the_top_eV": -0.08, "rev-vdW-DF2_prefactor_over_the_top_at_300_°C_per_s": "7.8e+12", "log10_rate_constant_per_s": {"rev-vdW-DF2": [8.5, 9.3, 9.9], "r²SCAN+rVV10": [6.6, 7.8, 8.6], "optB88-vdW": [8.6, 9.4, 10.0], "RPBE": [8.3, 9.1, 9.8], "range": [2.0, 1.6, 1.4], "range_without_RPBE": [2.0, 1.6, 1.4]}}, "backward": {"rev-vdW-DF2_zero_point_change_to_the_top_eV": 0.03, "rev-vdW-DF2_prefactor_over_the_top_at_300_°C_per_s": "8.2e+12", "log10_rate_constant_per_s": {"rev-vdW-DF2": [0.1, 2.4, 4.0], "r²SCAN+rVV10": [-0.7, 1.7, 3.4], "optB88-vdW": [1.2, 3.2, 4.7], "RPBE": [1.4, 3.5, 4.9], "range": [2.1, 1.8, 1.5], "range_without_RPBE": [1.9, 1.5, 1.3]}}}, "in_rev-vdW-DF2": {"apart": {"CH2CHCH2O*": "C to 2 Ni; C to 1 Ni; O to 3 Ni", "CH2CHCH2*": "C to 3 Ni (×2); C to 1 Ni", "O*": "O to 3 Ni"}, "along_the_path": {"before": {"eV_against_the_top_on_the_structures_mesh": -0.47, "parting_C6–O9_Å": 1.45, "bonded": "C to 2 Ni; C to 1 Ni; O to 2 Ni"}, "top": {"eV_against_the_top_on_the_structures_mesh": 0.0, "parting_C6–O9_Å": 1.95, "bonded": "C to 3 Ni; C to 1 Ni; O to 3 Ni"}, "after": {"eV_against_the_top_on_the_structures_mesh": -1.22, "parting_C6–O9_Å": 4.21, "bonded": "C to 3 Ni (×2); C to 1 Ni; O to 3 Ni"}}, "at_the_top": {"bonds_to_the_slab_Å": {"C1–Ni(s)": [2.13, 2.19, 2.22], "C4–Ni(s)": [2.08], "O9–Ni(s)": [1.87, 1.88, 1.94]}, "own_bonds_Å": {"C1–H2": 1.12, "C1–H3": 1.11, "C1–C4": 1.46, "C4–H5": 1.09, "C4–C6": 1.42, "C6–H7": 1.09, "C6–H8": 1.09}, "bader_charge_e": -0.88, "bader_charges_e": {"C1": -0.26, "H2": 0.03, "H3": 0.04, "C4": -0.1, "H5": 0.05, "C6": 0.11, "H7": 0.06, "H8": 0.07, "O9": -0.87}, "work_function_eV": {"clean": 5.33, "with_it": 4.45}, "d_band_centre_of_the_bonded_atoms_when_clean_eV": -1.46, "moment_of_the_cell_μB": {"clean": 41.45, "with_it": 40.93}, "largest_move_of_a_slab_atom_Å": 0.14, "wavenumbers_cm-1": "407i 106 145 174 261 298 353 406 436 457 631 729 850 920 974 979 1030 1137 1188 1292 1366 1438 2729 2809 3031 3043 3139", "structure_Å": "C1 0.00 0.00 1.73; H2 0.11 1.08 2.00; H3 0.92 -0.55 2.05; C4 -1.25 -0.60 2.21; H5 -1.24 -1.65 2.49; C6 -2.33 0.19 2.69; H7 -2.17 1.25 2.89; H8 -3.09 -0.30 3.29; O9 -3.56 0.62 1.24; Ni(s) -1.19 -0.76 0.13; Ni(s) 0.05 1.41 0.05; Ni(s) 1.26 -0.75 0.06; Ni(s) -4.93 1.41 0.12; Ni(s) -3.69 -0.79 0.02; Ni(s) -2.45 1.46 -0.01"}}, "run_times": ["a search for a fragment's poses with the learned potential PET-MAD (73 atoms): 452 s on 16 vCPUs (AMD EPYC).", "a search for a step's saddles with the learned potential PET-MAD (73 atoms): 1,408 s on 16 vCPUs (AMD EPYC).", "rev-vdW-DF2 search for a saddle and its ends in our DFT code, with the learned potential PET-MAD choosing the steps (73 atoms): 1,217 s on 16 vCPUs (AMD EPYC).", "rev-vdW-DF2 relaxation of a slab in our DFT code (64 atoms): 78 s on 16 vCPUs (AMD EPYC).", "rev-vdW-DF2 single point on a slab in our DFT code, with a search for lower electronic states, 3 runs (64 to 73 atoms): 145 to 186 s each on 16 vCPUs (AMD EPYC, Intel Xeon).", "r²SCAN+rVV10 single point on a slab in our DFT code, with a search for lower electronic states, 2 runs (64 to 73 atoms): 550 to 1,211 s each on 16 vCPUs (Intel Xeon).", "optB88-vdW single point on a slab in our DFT code, with a search for lower electronic states, 2 runs (64 to 73 atoms): 158 to 188 s each on 16 vCPUs (AMD EPYC).", "RPBE single point on a slab in our DFT code, with a search for lower electronic states, 2 runs (64 to 73 atoms): 153 to 316 s each on 16 vCPUs (Intel Xeon).", "searches for saddles and their ends with a learned potential, and not DFT (73 atoms): 23 s on one shared H100.", "rev-vdW-DF2 force constants of an adsorbate by finite differences in our DFT code, 2 runs (73 atoms): 641 to 1,415 s each on 16 vCPUs (AMD EPYC, Intel Xeon)."]}